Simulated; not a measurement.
{"formula": "LiRhIn2", "space_group": "Fm-3m", "property": "surface energy and work function", "of": {"face": "(1 0 0)", "terminations": ["LiRh, with 2 In at 1.62 Å beneath it as cut", "2 In, with LiRh at 1.62 Å beneath it as cut"]}, "method": {"name": "r²SCAN on a slab", "program": "dft", "known_error": "In our r²SCAN tests, work functions were 0.2 eV too low on average and up to 0.7 (37 faces of 16 crystals), and five elements' mean surface energies within 21% of measurement; compounds' are untested."}, "notes": ["The surface stress is rough: in our test on one face of a metal, it went from 0.8 to 1.9 N/m with the mesh and the thickness.", "The cut breaks 19.2 Li–In (2.80 Å), 19.2 Rh–In (2.80 Å), 9.6 In–In (3.23 Å) and 9.6 Li–Rh (3.23 Å) bonds per nm², for the two new faces together.", "The slab's two sides differ, so its energy and stress are their means, and any pair of numbers is in the order of the terminations.", "The slab is bare and stoichiometric. A learned potential (PET-OMat) chose its cut and starting positions, from which r²SCAN relaxed it, with its middle held. A reconstruction may have been missed, and no other thickness was tried."], "values": {"mean_surface_energy_J_per_m2": 1.28, "work_function_eV": [3.42, 4.1], "mean_tensile_surface_stress_averaged_over_directions_N_per_m": 0.9, "outer_atoms_move_out_from_slab_middle_A": [{"Li": 0.31, "Rh": -0.32}, {"In": 0.05}]}, "structure": {"cell": {"a": 6.463}, "sites": [["Li", "4a", 0, 0, 0], ["Rh", "4b", 0.5, 0.5, 0.5], ["In", "8c", 0.25, 0.25, 0.25]], "relaxed_in": "r²SCAN", "starting_structure": "a calculated one from the Materials Project", "slab": {"atoms": 20, "thickness_A": 16.2, "surface_cell": {"a": 4.57, "b": 4.57, "gamma": 90.0}}}, "ground_state": {"method": "r²SCAN", "program": "dft", "energy_above_hull_meV_per_atom": 0, "magnetic_order": "none"}, "notes_on_the_results": {"notes": ["Another cut of this face gives 1.21 J/m²."]}, "run_times": {"this_property": ["The learned potential PET-OMat, first guess at the structure, which DFT may not use (4 atoms): 11 s on 4 vCPUs (Intel Xeon).", "The learned potential PET-OMat, screening and relaxations of candidate slabs, 3 runs (at most 112 atoms): from 18 s (1 face) to 71 s (8 faces) on 16 vCPUs, summing to 2.0 min.", "r²SCAN relaxation in a fixed cell, 2 runs (cell with vacuum): 22 s (16 atoms, 64 k-points, 4 steps) and 27 s (32 atoms, 40 k-points, 5 steps) on 16 vCPUs.", "r²SCAN single point, 4 runs: from 24 s (4 atoms, 2,592 k-points) to 2.0 min (4 atoms, 3,132 k-points) on 4 vCPUs, summing to 4.0 min.", "r²SCAN single point (32 atoms, 84 k-points, cell with vacuum): 4 s on one H100 GPU.", "r²SCAN relaxation in a fixed cell, 3 runs (cell with vacuum): from 29 s (20 atoms, 64 k-points, 4 steps) to 97 s (40 atoms, 32 k-points, 5 steps) on 16 vCPUs, summing to 3.2 min.", "r²SCAN single point, 4 runs: from 27 s (8 atoms, 1,512 k-points) to 2.3 min (40 atoms, 72 k-points, cell with vacuum) on 16 vCPUs (Intel Xeon), summing to 3.9 min.", "r²SCAN single point (4 atoms, 3,024 k-points): 25 s on 4 vCPUs (Intel Xeon).", "Together these used 2.9 vCPU-hours and 4 s of an H100.", "These runs were for 5 cuts of its faces together."]}}